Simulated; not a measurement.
{"formula": "GdPtP", "space_group": "P-6m2", "property": "magnetic ground state among collinear orders", "method": {"name": "r²SCAN", "program": "dft", "known_error": "On compounds whose moments are Gd's in our tests, it told rightly whether a magnet has a net moment or is an antiferromagnet in 74 of 88, and gave a net moment to 14 of the 68 antiferromagnets. Its competing phases and elements may have used one too. Put on one zero, their energies agreed within 0.13 meV per atom in nine of ten, but about one magnetic run in fifty ended in another state."}, "notes": ["The moments are spins alone, and a site's is that within a sphere whose radius is about 0.4 of its atom's shortest bond.", "The values with spin–orbit coupling rest on a further run, with no atom moved and the spins started along c. All the others leave it out.", "The polarisation is averaged over about 0.1 eV.", "r²SCAN can choose the wrong magnetic order in a metal."], "caution": "Some of these results are doubtful; see the notes after them.", "values": {"magnetic_order": "ferromagnetic", "kind_of_order_is_decided_in_this_method": true, "net_moment_μB_per_formula_unit": 7.23, "magnetisation_T": 1.45, "site_moments_μB": {"Gd": 7.09, "Pt": -0.04, "P": -0.04}, "spin_polarisation_at_fermi_level_percent": 16, "with_spin_orbit": {"sizes_of_spin_moments_μB": {"Gd": 7.06}, "net_spin_moment_μB_per_formula_unit": 7.2}, "without_it_on_the_same_k_points": {"sizes_of_spin_moments_μB": {"Gd": 7.09}, "net_spin_moment_μB_per_formula_unit": 7.22}, "list_of_orders": [{"order": "parallel spins", "energy_meV_per_magnetic_atom": 0}, {"order": "spins opposed in none of the Gd–Gd pairs at 3.95 Å, 1/3 at 4.13 Å and 2/3 at 7.15 Å", "energy_meV_per_magnetic_atom": 15.7}, {"order": "spins opposed in all of the Gd–Gd pairs at 3.95 Å, 2/3 at 4.13 Å and 2/3 at 7.15 Å", "energy_meV_per_magnetic_atom": 20}, {"order": "spins opposed in all of the Gd–Gd pairs at 3.95 Å, 2/3 at 4.13 Å and 1/3 at 7.15 Å", "energy_meV_per_magnetic_atom": 22}]}, "structure": {"cell": {"a": 4.125, "c": 3.955}, "sites": [["Gd", "1a", 0, 0, 0], ["Pt", "1d", "1/3", "2/3", 0.5], ["P", "1f", "2/3", "1/3", 0.5]], "relaxed_in": "r²SCAN", "starting_structure": "a calculated one from the Materials Project"}, "ground_state": {"method": "r²SCAN", "program": "dft", "energy_above_hull_meV_per_atom": 0}, "notes_on_the_results": {"notes": ["By their coarse meshes of k-points, the list's energies can be several meV off.", "This is the lowest state found from seven collinear starts. The list's distances and energies, per Gd, are from rougher runs with fewer k-points, on the structure relaxed from parallel spins. With the full k-points, and relaxed only where that promised a gain, the best other state of short period lies 18.6 meV per Gd higher. An order that turns over less often, as with two layers up and two down, lies closer to parallel spins, at +15.7 meV per Gd in the rougher runs, but isn't counted as the best other state. The list leaves out further states, from +24 up."]}}